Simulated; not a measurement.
{"formula": "FeSO4·2H2O", "space_group": "Pccn", "property": "lattice thermal conductivity", "of": {"temperature_K": 300}, "method": {"name": "harmonic phonons by finite displacements in r²SCAN+U", "program": "Our DFT code for the forces and phonopy 4.13 for the interpolation, with our own scripts for the force constants and sums", "known_error": "In our tests of r²SCAN, 11 of 136 crystals with a measured structure had an imaginary mode, and in 7 crystals whose lowest mode was at 20i to 73i cm⁻¹, VASP's lay within 9 cm⁻¹ of it."}, "notes": ["The remaining notes are on the crystal's structure and ground state.", "In our tests on oxides, the gap in r²SCAN with a U missed measured ones by 0.5 eV on average, and was about as often too wide as too narrow.", "r²SCAN+U can choose the wrong magnetic order, or give one to a crystal that really has none."], "caution": "Some of these results are doubtful; see the notes after them.", "values": {"conductivity_W_per_m_K": null}, "structure": {"cell": {"a": 5.879, "b": 8.548, "c": 8.866}, "sites": [["Fe", "4a", 0, 0, 0], ["H", "8e", 0.0865, 0.6467, 0.0028], ["H", "8e", 0.1358, 0.5937, 0.1699], ["S", "4c", 0.25, 0.25, 0.2318], ["O", "8e", 0.0508, 0.2071, 0.1359], ["O", "8e", 0.1896, 0.1137, 0.8251], ["O", "8e", 0.1894, 0.5879, 0.0671]], "relaxed_in": "r²SCAN+U (U = 2.5 eV on Fe)", "starting_structure": "a calculated one from the Materials Cloud three-dimensional crystals database, as copied in the data set Massive Atomic Diversity"}, "ground_state": {"method": "r²SCAN+U", "program": "our DFT code", "energy_above_hull_meV_per_atom": 21, "magnetic_order": "antiferromagnetic"}, "notes_on_the_results": {"notes": ["No conductivity was calculated, since the Boltzmann equation needs every phonon to be real.", "There are imaginary modes at 8 of the 8 wavevectors that were calculated. The lowest calculated mode is 214i cm⁻¹ at Γ. It has 56% of its kinetic energy on H and 42% on O. H moves furthest. So the crystal would distort at 0 K, unless zero-point motion prevents it. Heat can make such a structure stable, which harmonic phonons can't show."]}, "run_times": {"this_property": ["Our DFT code, r²SCAN+U single point, 174 runs (spin-polarised): from 21 s (48 atoms, 32 k-points) to 3.7 min (96 atoms, 16 k-points) on 16 vCPUs, summing to 5.2 h.", "Our DFT code, PBEsol+U single point, 3 runs (48 atoms, spin-polarised): from 13 s (24 k-points) to 42 s (90 k-points) on 16 vCPUs (Intel Xeon), summing to 74 s.", "Our DFT code, PBEsol+U search for the lowest filling of the orbitals (48 atoms, 8 k-points, spin-polarised, light settings): 1.9 min on 4 vCPUs (Intel Xeon).", "Our DFT code, PBEsol+U relaxation (48 atoms, 24 k-points, spin-polarised, 10 steps): 67 s on 16 vCPUs (Intel Xeon).", "Our DFT code, PBEsol+U single point with band energies, 2 runs (48 atoms, 90 k-points, spin-polarised): 40 s (bands at 6 k-points) and 61 s (bands at 46 k-points) on 16 vCPUs (Intel Xeon).", "Our DFT code, PBEsol+U DFPT permittivity and Born charges with their ground state (48 atoms, 24 k-points, further k-points of its own for the field's response, spin-polarised): 5.8 min on 16 vCPUs (Intel Xeon).", "phonopy, phonon spectrum and thermal properties from given force constants (48 atoms): 22 s on 4 vCPUs (AMD EPYC).", "phonopy, phonon density of states from given force constants (48 atoms): 6 s on 4 vCPUs (AMD EPYC).", "Together these used 86 vCPU-hours."]}}